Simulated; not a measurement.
{"formula": "K3Mg2CdF9", "space_group": "P-3m1", "property": "effective masses", "method": {"name": "r²SCAN without spin–orbit coupling or phonons, as the bare bands' conductivity masses, averaged over each edge's carriers at 300 K", "program": "The DFT code and BoltzTraP2 26.3.1", "known_error": "We have no test on bands as narrow as its holes', whose masses depend strongly on the functional, and whose real carriers often hop as small polarons, while in our tests the electrons' masses of 12 semiconductors were 8% off HSE06's."}, "notes": ["A carrier's mass is the harmonic mean over directions.", "The distance to the next band is the least at one k-point, among the states within 0.1 eV of the edge.", "The remaining notes are on the crystal's structure and ground state.", "The gap of a halide in r²SCAN is typically 25 to 35% too narrow, by our tests."], "values": {"electron_mass_mₑ": 0.64, "electron_masses_by_direction_mₑ": {"in the ab plane": 0.61, "along c": 0.69}, "electron_density_of_states_mass_mₑ": 0.63, "effective_density_of_conduction_states_at_300_K_per_cm3": 1.2e+19, "conduction_bottom_at": "Γ", "distance_to_the_next_conduction_band_eV": 3.12, "hole_mass_mₑ": 7.8, "hole_masses_by_direction_mₑ": {"in the ab plane": 5.8, "along c": 25}, "hole_density_of_states_mass_mₑ": 16, "effective_density_of_valence_states_at_300_K_per_cm3": 1.7e+21, "valence_top_at": "A", "distance_to_the_next_valence_band_eV": 0.0}, "structure": {"cell": {"a": 5.796, "c": 7.154}, "sites": [["K", "1a", 0, 0, 0], ["K", "2d", "1/3", "2/3", 0.3319], ["Mg", "2d", "1/3", "2/3", 0.8468], ["Cd", "1b", 0, 0, 0.5], ["F", "3e", 0.5, 0, 0], ["F", "6i", 0.1754, 0.8246, 0.683]], "relaxed_in": "r²SCAN", "starting_structure": "a calculated one from the Alexandria database"}, "ground_state": {"method": "r²SCAN", "program": "dft", "energy_above_hull_meV_per_atom": 10, "magnetic_order": "none"}, "notes_on_the_results": {"notes": ["Two bands meet at the valence top, to within 5 meV."]}, "run_times": {"this_property": ["r²SCAN single point with band energies, 2 runs (15 atoms, 4×4×4 k-mesh): 10 s (bands at 1 k-point) and 14 s (bands at 38 k-points) on 4 vCPUs (Intel Xeon).", "r²SCAN single point with band energies, 4 runs (15 atoms, 4×4×4 k-mesh): from 9 s (bands at 220 k-points) to 24 s (bands at 320 k-points) on 16 vCPUs (Intel Xeon), summing to 63 s.", "BoltzTraP2, band interpolation and Boltzmann transport (15 atoms, 6 bands, 448 irreducible k-points): 5 s on 4 vCPUs (AMD EPYC).", "Together these used 19 vCPU-minutes."]}}